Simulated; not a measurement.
{"formula": "LaNiAs2", "space_group": "I-4m2", "property": "relaxed structure and formation energy", "method": {"name": "r²SCAN", "program": "dft", "known_error": "On compounds other than oxides and halides in our tests, it missed measured formation enthalpies by 0.06 eV per atom and volumes by 1.6% on average. Its competing phases and elements may have used any of our builds. Put on one zero, their energies agreed within 0.13 meV per atom in nine of ten, but about one magnetic run in fifty ended in another state."}, "notes": ["A learned potential took the relaxation's first steps, and DFT finished it. No distortion of lower symmetry was looked for, except any that an order of spins or orbitals brings, so the crystal may be unstable against one.", "The hull is built from a list of measured and predicted phases of these elements, in the same method. Most of those were relaxed by a learned potential and then loosely by DFT, which in a few left the potential's cell as it was.", "In our tests the cohesive energies of 22 transition metals missed by 0.4 eV per atom on average, and a compound carries its elements' errors in proportion.", "The states at the Fermi level are averaged over about 0.1 eV.", "The formation energy is relative to double hcp La, ferromagnetic fcc Ni and black As (not its usual form)."], "caution": "Some of these results are doubtful; see the notes after them.", "structure": {"cell": {"a": 4.135, "c": 9.599}, "sites": [["La", "2a", 0, 0, 0], ["Ni", "2c", 0, 0.5, 0.25], ["As", "4e", 0, 0, 0.3648]], "relaxed_in": "r²SCAN", "before_relaxation": {"source": "a calculated one from the Alexandria database", "space_group": "I-4m2", "cell": {"a": 4.148, "c": 9.676}, "sites": [["La", "2a", 0, 0, 0], ["Ni", "2c", 0, 0.5, 0.25], ["As", "4e", 0, 0, 0.3645]]}}, "values": {"formation_energy_eV_per_atom": -1.027, "energy_above_hull_meV_per_atom": 42, "cohesive_energy_eV_per_atom": 4.61, "band_gap_eV": 0.0, "states_at_fermi_level_per_eV_per_atom": 0.41, "unenhanced_sommerfeld_coefficient_mJ_per_K2_per_mol_of_atoms": 0.96, "density_g_per_cm3": 7.03, "volume_Å3_per_atom": 20.52, "magnetic_order": "none", "dimensions_of_bonding": 3, "is_polar": false, "nearest_neighbours_Å": {"Ni–As": 2.34, "La–Ni": 3.17}, "neighbours": {"La": "4 Ni at 3.17 Å and 10 As (8 at 3.20 and 2 at 3.50 Å)", "Ni": "4 As at 2.34 Å and 4 La at 3.17 Å [NiAs₄ tetrahedron, angles 103 to 124°]", "As": "2 Ni at 2.34 Å (124° apart), 1 As at 2.60 Å and 5 La (4 at 3.20 and 1 at 3.50 Å)"}, "lowest_mixture_of_other_formulas": [{"formula": "LaAs", "space_group": "Fm-3m", "share_of_atoms": 0.5, "formation_energy_eV_per_atom": -1.838, "structure_is_from": "the Materials Project"}, {"formula": "Ni11As8", "space_group": "P4_12_12", "share_of_atoms": 0.339, "formation_energy_eV_per_atom": -0.309, "structure_is_from": "the Materials Project"}, {"formula": "NiAs2", "space_group": "Pnnm", "share_of_atoms": 0.161, "formation_energy_eV_per_atom": -0.28, "structure_is_from": "the Materials Project"}], "energy_above_that_mixture_meV_per_atom": 42}, "notes_on_the_results": {"notes": ["Through its 10 As, La shares faces with 4 La and 4 Ni, edges with 12 La, and corners with 8 Ni. Through its 4 As, Ni shares faces with 4 La, and corners with 8 La and 4 Ni (Ni–As–Ni 124°).", "Learned potentials relaxed some other structures of this formula and put them higher, and DFT didn't calculate them, so one may still be lower. The nearest is in space group P4/nmm, and is estimated to lie about 20 meV per atom higher.", "The relaxed crystal is itself among the listed phases, one from Alexandria.", "No lower state came from starting with parallel or opposed spins."]}, "run_times": {"relaxation_and_ground_state": ["The learned potential PET-OMat, first guess at the structure, which DFT may not use (4 atoms): 7 s on 4 vCPUs (AMD EPYC).", "r²SCAN single point, 10 runs: from 6 s (4 atoms, 392 k-points, light settings) to 20 s (8 atoms, 216 k-points, spin-polarised, light settings) on 4 vCPUs (AMD EPYC), summing to 98 s.", "r²SCAN single point (8 atoms, 256 k-points, spin-polarised, light settings): 9 s on 16 vCPUs (AMD EPYC).", "r²SCAN relaxation (4 atoms, 512 k-points, 6 steps): 15 s on 4 vCPUs (AMD EPYC).", "r²SCAN relaxation (4 atoms, 3,087 k-points, 5 steps): 11 s on 16 vCPUs (AMD EPYC).", "r²SCAN single point with band energies (4 atoms, 512 k-points, bands at 284 k-points): 21 s on 4 vCPUs (AMD EPYC).", "Together these used 15 vCPU-minutes."]}}